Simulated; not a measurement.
{"formula": "Pd7Al2Sn", "space_group": "I4/mmm", "property": "relaxed structure and formation energy", "method": {"name": "r²SCAN", "program": "dft", "known_error": "On alloys and other crystals with few anions or none in our tests, it missed measured formation enthalpies by 0.05 eV per atom and volumes by 1.5% on average. Its competing phases and elements may have used any of our builds. Put on one zero, their energies agreed within 0.13 meV per atom in nine of ten, but about one magnetic run in fifty ended in another state."}, "notes": ["A learned potential took the relaxation's first steps, and DFT finished it. No distortion of lower symmetry was looked for, except any that an order of spins or orbitals brings, so the crystal may be unstable against one.", "The values with spin–orbit coupling rest on a further run, with no atom moved. All the others leave it out.", "The hull is built from a list of measured and predicted phases of these elements, in the same method. Most of those were relaxed by a learned potential and then loosely by DFT, which in a few left the potential's cell as it was.", "In our tests the cohesive energies of 22 transition metals missed by 0.4 eV per atom on average, and a compound carries its elements' errors in proportion.", "The states at the Fermi level are averaged over about 0.1 eV.", "A label such as Pd1 counts that element's sites, in the structure's order.", "The formation energy is relative to fcc Pd (ferromagnetic in r²SCAN, unlike the real metal; the moments lower that metal by about 10 meV per Pd atom), fcc Al and grey Sn.", "Our list of phases has no other structure of this formula, so none was compared.", "r²SCAN puts grey tin, the reference for Sn, about 0.1 eV per atom too far below white tin, the metal (against the real difference in Mehl et al., arXiv:2010.07168). So a metal's formation energy can be about 0.1 eV too high for each Sn atom, as our fit to measured intermetallics also finds, with a wide scatter. That changes its energy above the hull only where elemental Sn is a competing phase."], "structure": {"cell": {"a": 4.059, "c": 19.473}, "sites": [["Pd", "2a", 0, 0, 0], ["Pd", "4d", 0, 0.5, 0.25], ["Pd", "8g", 0, 0.5, 0.1007], ["Al", "4e", 0, 0, 0.175], ["Sn", "2b", 0, 0, 0.5]], "relaxed_in": "r²SCAN", "before_relaxation": {"source": "a calculated one from the Alexandria database", "space_group": "I4/mmm", "cell": {"a": 4.101, "c": 19.613}, "sites": [["Pd", "2a", 0, 0, 0], ["Pd", "4d", 0, 0.5, 0.25], ["Pd", "8g", 0, 0.5, 0.1007], ["Al", "4e", 0, 0, 0.1752], ["Sn", "2b", 0, 0, 0.5]]}}, "values": {"formation_energy_eV_per_atom": -0.605, "energy_above_hull_meV_per_atom": 92, "cohesive_energy_eV_per_atom": 4.52, "band_gap_eV": 0.0, "states_at_fermi_level_per_eV_per_atom": 0.26, "unenhanced_sommerfeld_coefficient_mJ_per_K2_per_mol_of_atoms": 0.62, "density_g_per_cm3": 9.5, "volume_Å3_per_atom": 16.04, "magnetic_order": "none", "formation_energy_with_spin_orbit_eV_per_atom": -0.599, "band_gap_with_spin_orbit_eV": 0.0, "states_at_fermi_level_with_spin_orbit_per_eV_per_atom": 0.26, "dimensions_of_bonding": 3, "is_polar": false, "nearest_neighbours_Å": {"Pd–Al": 2.49, "Pd–Pd": 2.82, "Pd–Sn": 2.82}, "neighbours": {"Pd1": "8 Pd at 2.82 Å and 4 Sn at 2.87 Å [cuboctahedron]", "Pd2": "4 Al at 2.50 Å and 6 Pd (4 at 2.87 and 2 at 2.91 Å)", "Pd3": "2 Al at 2.49 Å (109° apart), 7 Pd (2 at 2.82, 4 at 2.87 and 1 at 2.91 Å) and 2 Sn at 2.82 Å", "Al": "8 Pd (4 at 2.49 and 4 at 2.50 Å) [cube]", "Sn": "12 Pd (8 at 2.82 and 4 at 2.87 Å) [cuboctahedron]"}, "lowest_mixture_of_other_formulas": [{"formula": "Pd2Al", "space_group": "Pnma", "share_of_atoms": 0.6, "formation_energy_eV_per_atom": -0.828, "structure_is_from": "the Materials Project"}, {"formula": "Pd3Sn", "space_group": "Pm-3m", "share_of_atoms": 0.4, "formation_energy_eV_per_atom": -0.5, "structure_is_from": "the Materials Project"}], "energy_above_that_mixture_meV_per_atom": 92}, "notes_on_the_results": {"notes": ["No lower state came from starting with parallel spins.", "Its electrons could fill whole bands, but these overlap the next by at least 1.67 eV."]}, "run_times": {"relaxation_and_ground_state": ["The learned potential PET-MAD, first guess at the structure, which DFT may not use (10 atoms): 16 s on 4 vCPUs (AMD EPYC).", "r²SCAN single point, 5 runs (10 atoms): from 6 s (64 k-points, spin-polarised) to 23 s (576 k-points) on 4 vCPUs, summing to 55 s.", "r²SCAN relaxation (10 atoms, 243 k-points, 5 steps): 9 s on 4 vCPUs (AMD EPYC).", "r²SCAN relaxation (10 atoms, 576 k-points, 4 steps): 16 s on 16 vCPUs (Intel Xeon).", "r²SCAN single point with band energies (10 atoms, 288 k-points, bands at 157 k-points): 12 s on 16 vCPUs (Intel Xeon).", "r²SCAN single point with density of states (10 atoms, 147 k-points, 1,176-point k-mesh for the density of states): 23 s on 4 vCPUs (Intel Xeon).", "r²SCAN+SOC single point with density of states (10 atoms, 147 k-points, 1,176-point k-mesh for the density of states): 33 s on 16 vCPUs (Intel Xeon).", "Together these used 23 vCPU-minutes."]}}